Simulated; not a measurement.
{"formula": "Na2TiF6", "space_group": "P321", "property": "point defect", "of": {"defect": "Ti vacancy", "site": ["Ti", "1a", 0, 0, 0]}, "method": {"name": "r²SCAN supercell at one k-point, searched from several starting structures in PBEsol, corrected for its size, and set against HSE06's band edges", "program": "VASP 6.6.1, with our DFT code for the band edges and the permittivity, and pydefect 0.10.1 for the correction"}, "notes": ["Each charge's spin was chosen at a k-point that splits degenerate levels, and in PBEsol unless another came close there, so a higher one may be the true one.", "The remaining notes are on the crystal's structure and ground state.", "The gap of a halide in r²SCAN is typically 25 to 35% too narrow, by our tests."], "caution": "Some of these results are doubtful; see the notes after them.", "values": {"stable_charges": null, "transition_levels": null, "formation_energy_with_fermi_level_at_valence_band_top_eV": null, "formation_energy_with_fermi_level_in_mid_gap_eV": null}, "structure": {"cell": {"a": 9.163, "c": 5.076}, "sites": [["Na", "3e", 0.3724, 0, 0], ["Na", "3f", 0.708, 0, 0.5], ["Ti", "1a", 0, 0, 0], ["Ti", "2d", "1/3", "2/3", 0.5001], ["F", "6g", 0.0837, 0.1933, 0.7898], ["F", "6g", 0.1407, 0.5904, 0.7108], ["F", "6g", 0.2252, 0.4728, 0.2897]], "relaxed_in": "r²SCAN", "starting_structure": "a calculated one from the Materials Project"}, "ground_state": {"method": "r²SCAN", "program": "our DFT code", "energy_above_hull_meV_per_atom": 0, "magnetic_order": "none"}, "notes_on_the_results": {"notes": ["Charges from +2 to −4 were calculated, in a supercell of 81 atoms whose images lie 10.5 Å apart. There, at one mean-value k-point, away from Γ, VASP relaxed 37 defect structures with PBEsol, and then, with r²SCAN, the best at each charge that the defect held. A relaxation stops, often at its first step in the second functional, once it is predicted to gain under 4 meV more in the first or 8 meV in the second, and that gain is counted. One that runs out of steps may have up to 50 meV left. The size correction (after Kumagai and Oba) uses a static permittivity of 5.7 to 5.8 by axis. Of two sites it is on the one that is lowest at a charge of −4, by 0.55 eV in PBEsol. Its other charges were started only there, and on another site its levels may differ.", "The band edges are HSE06's, by our DFT code, 7.2 eV apart. Aligned by the mean electrostatic potential, HSE06's valence-band top lies 1.06 eV below r²SCAN's, and its conduction-band bottom 0.66 eV above r²SCAN's, whose gap is 5.49 eV with the supercell's settings. Unless it is said below, a deep level stays put while those edges move, so its depth changes by that edge's shift.", "The defect's levels aren't settled, since at a charge of +2, +1, 0 and −2 a run didn't finish or didn't settle.", "The study goes on without counting those runs of the defect, so none of the numbers below is settled. That leaves no calculated state at a charge of +1 and 0, though one there may be stable. It may lie far lower, so any formation energy below may be far too high, and any charge beyond those that were calculated is a guess. As the Fermi level rises through the gap, the defect's charge goes from +2 to −1, then −3, then −4. (+2/−1) isn't settled: at a charge of +1, a state that holds its electron may be missing. The charge of +2 may not be stable at all, since the state at a charge of 0 may lie lower. The charge of −1 may not be stable at all, since the state at a charge of +1 may lie lower. (−1/−3) isn't settled: it comes out 4.18 eV above the valence-band top and 3.04 eV below the conduction-band bottom, but would move towards the trapped hole's level by as much as that one is too deep, divided by its change of charge. The crossing (−1/−4) doesn't depend on that, and lies 4.91 eV above the valence-band top. (−3/−4) lies 6.38 eV above the valence-band top and 0.84 eV below the conduction-band bottom: its hole traps itself on a pair of F that were 3.15 Å apart. That comes from the closed shell's own orbital, counted from the band edge, which avoids the self-interaction that spreads such a carrier. This level moves with that edge, so HSE06's shift is no part of its depth.", "At a charge of −4, its 6 nearest F (at first 1.87 Å away) move about 0.65 Å outwards. At a charge of −1, with one unpaired electron and 99% of the atoms' spin on six F, its 6 nearest F (at first 1.87 Å away) move about 0.1 Å outwards. At a charge of +2, its 6 nearest F (at first 1.87 Å away) move about 0.15 Å inwards, and 6 atoms have between them formed 3 F–F bonds of 1.41 Å. At a charge of −3 the defect has the trapped hole. It is shared by two F, which close from 3.15 to 2.25 Å and hold 54% and 44% of its orbital.", "Formation energy, not settled: 4.49 eV with the Fermi level in mid-gap (2.83 eV at the valence-band top and −6.03 eV at the conduction-band bottom), under the conditions of growth that favour the defect most, with a chemical potential, counted from the element at 0 K, of −15.03 eV for Ti, in equilibrium with F₂ gas at 1000 K and 1 bar and solid NaF from the Materials Project. Under the conditions that favour it least, it costs 13.23 eV more. Where the energy is below zero, the defect would form until it had moved the Fermi level.", "At a charge of −2 the defect can capture a hole from the valence-band top, which frees 4.63 eV. Its luminescence isn't settled, since its levels aren't, so these numbers are only for information. The atoms then move, by 3.4 amu^½ Å in mass-weighted distance, and give 1.58 eV to phonons, so the emission peaks at 3.05 eV. Of that relaxation, 0.56 eV is the correction for the cell's size, mostly for the ions' polarisation beyond it. The motion and its forces are only those within the cell. By the forces that set off that motion, the phonons' mean energy is 31 meV, and so the Huang–Rhys factor is 51. That makes the band 0.52 eV wide at half its height in the cold, and 0.71 eV at 300 K. The two states' parabolas cross 1.5 eV up, which is the classical barrier to capture without light. Any error in HSE06's gap passes into these energies. This capture is at the level (−1/−2), 4.63 eV above the valence-band top and 2.58 eV below the conduction-band bottom. That isn't among the levels above, since the state at a charge of −2 misses being stable by 0.46 eV where it comes nearest. In that state, with two unpaired electrons and 98% of the atoms' spin on six F, its 6 nearest F (at first 1.87 Å away) move about 0.25 Å outwards.", "At a charge of +2, +1, 0 and −2 at least one starting structure didn't settle, or rearranged the whole cell, and is left out. At a charge of −2 or above, the vacancy's holes can bond the anions around it in many ways. So further starting structures brought those anions together, or moved one towards the empty site. The most promising new structures, if any, were also relaxed in r²SCAN, and count where it finds them clearly lower. A still lower one isn't ruled out. The spin isn't settled, since with three unpaired electrons the charge of −1 lies only about 0.01 eV higher than with one.", "These further numbers aren't settled. By r²SCAN's own states, at +2, −1, −2, −3 and −4, without the trapped one, (+2/−1) lies 1.75 eV above the valence-band top. With a calculated band mass of 16 free-electron masses, a hydrogen-like model would bind the electron at a charge of +1 by roughly 27 eV, though it doesn't hold for so tight an orbit."], "on_the_method": {"known_error": "This sort of defect wasn't checked systematically, but donors' levels deeper than 0.1 eV were 0.4 eV from measured ones on average, and anion vacancies' 0.6 eV; formation energies were 0.5 eV off for Schottky and Frenkel pairs, nearly all in halides, and a like calculation of neutral oxygen vacancies was 0.8 eV off."}}, "run_times": {"this_property": ["Our DFT code, r²SCAN single point (27 atoms, 36 k-points): 13 s on 4 vCPUs (AMD EPYC).", "Our DFT code, HSE06 single point with band energies (27 atoms, 16 k-points, bands at 2 k-points): 63 s on 16 vCPUs (AMD EPYC).", "Our DFT code, r²SCAN single point with band energies (27 atoms, 72 k-points, bands at 4 k-points): 18 s on 4 vCPUs (AMD EPYC).", "Our DFT code, r²SCAN DFPT Γ-point phonons, permittivity and Born charges with their ground state (27 atoms, 36 k-points, further k-points of its own for the field's response): 71 s on 16 vCPUs (AMD EPYC).", "pydefect, finite-size charge corrections, 39 runs: 2 to 4 s each on 4 vCPUs, summing to 96 s.", "Its runs, timed or not, include those on the perfect crystal, and any on an element, but not those behind its hull of competing phases."]}}